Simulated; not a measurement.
{"formula": "Mg(HSeO3)2", "space_group": "P2_1/c", "property": "relaxed structure and formation energy", "method": {"name": "r²SCAN", "program": "dft", "known_error": "On oxides and halides in our tests, it missed measured formation enthalpies by 0.07 eV per atom and volumes by 1% on average. Its competing phases and elements may have used any of our builds. Put on one zero, their energies agreed within 0.13 meV per atom in nine of ten, but about one magnetic run in fifty ended in another state."}, "notes": ["A learned potential took the relaxation's first steps, and DFT finished it. No distortion of lower symmetry was looked for, except any that an order of spins or orbitals brings, so the crystal may be unstable against one.", "The hull is built from a list of measured and predicted phases of these elements, in the same method. Most of those were relaxed by a learned potential and then loosely by DFT, which in a few left the potential's cell as it was.", "A label such as O1 counts that element's sites, in the structure's order.", "The formation energy is relative to hcp Mg, H₂ molecules, trigonal Se and O₂ molecules.", "Our list of phases has no other structure of this formula, so none was compared.", "The gap in r²SCAN is typically 20 to 30% too narrow, by our tests."], "values": {"formation_energy_eV_per_atom": -1.32, "energy_above_hull_meV_per_atom": 0, "cohesive_energy_eV_per_atom": 3.91, "band_gap_eV": 4.89, "gap_is_direct": false, "least_direct_gap_eV": 5.04, "density_g_per_cm3": 3.51, "volume_Å3_per_atom": 12.07, "magnetic_order": "none", "dimensions_of_bonding": 3, "is_polar": false, "nearest_neighbours_Å": {"H–O": 1.01, "Se–O": 1.66, "Mg–O": 2.05}, "neighbours": {"Mg": "6 O (2 at 2.05, 2 at 2.07 and 2 at 2.12 Å) [MgO₆ octahedron, angles 85 to 95°]", "H": "1 O at 1.01 Å, facing 1 O at 1.62 Å (O–H···O 175°)", "Se": "3 O (1 at 1.66, 1 at 1.69 and 1 at 1.82 Å) [SeO₃ trigonal pyramid]", "O1": "1 Se at 1.66 Å and 1 Mg at 2.05 Å", "O2": "1 H at 1.62 Å (bonded to another atom), 1 Se at 1.69 Å and 1 Mg at 2.07 Å", "O3": "1 H at 1.01 Å, 1 Se at 1.82 Å and 1 Mg at 2.12 Å"}, "lowest_mixture_of_other_formulas": [{"formula": "MgSe2O5", "space_group": "Pbcn", "share_of_atoms": 0.582, "formation_energy_eV_per_atom": -1.415, "structure_is_from": "the Materials Project"}, {"formula": "Mg(HSeO3)2·4H2O", "space_group": "C2/c", "share_of_atoms": 0.418, "formation_energy_eV_per_atom": -1.183, "structure_is_from": "the Materials Project"}], "energy_above_that_mixture_meV_per_atom": -2}, "structure": {"cell": {"a": 5.575, "b": 5.259, "c": 10.552, "beta": 120.9}, "sites": [["Mg", "2a", 0, 0, 0], ["H", "4e", 0.2968, 0.0394, 0.5273], ["Se", "4e", 0.3226, 0.6824, 0.3348], ["O", "4e", 0.1745, 0.5753, 0.7202], ["O", "4e", 0.2572, 0.7527, 0.9714], ["O", "4e", 0.3141, 0.2165, 0.5677]], "relaxed_in": "r²SCAN", "before_relaxation": {"source": "a calculated one from the Materials Project", "space_group": "P2_1/c", "cell": {"a": 5.689, "b": 5.327, "c": 10.801, "beta": 120.94}, "sites": [["Mg", "2a", 0, 0, 0], ["H", "4e", 0.2986, 0.0454, 0.5284], ["Se", "4e", 0.3167, 0.6802, 0.3352], ["O", "4e", 0.1701, 0.5825, 0.7171], ["O", "4e", 0.2501, 0.7468, 0.9692], ["O", "4e", 0.3188, 0.2211, 0.57]]}}, "measured": ["Measured at an unlisted temperature: a = 5.570 Å, b = 5.231 Å, c = 10.583 Å and β = 120.81° (Boldt et al., Acta Crystallographica C, 1997; COD 2006189). The relaxed volume is 0.2% larger. In the measured cell, the relaxed fractional coordinates put every atom but H within 0.04 Å of its measured place, and every H within 0.22 Å. A measured place of H is often rough, above all where it was found with X-rays, which hardly see H and put it too near the atom that it is bonded to."], "notes_on_the_results": {"notes": ["Through its 6 O, Mg shares corners with 6 Se. Through its 3 O, Se shares corners with 3 Mg.", "No moments survive from a start with parallel spins.", "The band gap is indirect, from the zone-boundary point k = (0.5, 0.5, 0) to the zone-boundary point k = (0.5, 0, 0). The least direct gap lies at the zone-boundary point k = (0.5, 0, 0). Here k is in the reciprocal axes of the conventional cell."]}, "run_times": {"relaxation_and_ground_state": ["r²SCAN single point (22 atoms, 36 k-points, spin-polarised): 15 s on 4 vCPUs (AMD EPYC).", "r²SCAN single point (22 atoms, 150 k-points): 9 s on 16 vCPUs (AMD EPYC).", "r²SCAN relaxation (22 atoms, 36 k-points, 8 steps): 14 s on 16 vCPUs (AMD EPYC).", "r²SCAN single point with band energies, 3 runs (22 atoms, 36 k-points): from 7 s (bands at 33 k-points) to 10 s (bands at 90 k-points) on 16 vCPUs (AMD EPYC), summing to 26 s.", "Together these used 14 vCPU-minutes."]}}